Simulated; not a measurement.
{"formula": "FeGe2", "space_group": "C2/m", "property": "electric field gradients and quadrupole couplings", "method": {"name": "r²SCAN", "program": "dft", "known_error": "In our tests on 74 crystals, none a known magnet or with a U, 83 quadrupole couplings lay typically 10% from the measured ones, but small ones can be far off, and in four salts with nearly degenerate d orbitals Fe's Mössbauer splittings were mostly 1.6 to 3 times too large."}, "notes": ["The gradients are for atoms at rest. Vzz is the tensor's principal value of largest size. A coupling is the size of eQVzz/h, for the isotope's tabulated quadrupole moment Q (Stone, IAEA, INDC(NDS)-0833, 2021). A site's number counts its element's sites in the structure's order.", "The gradients are those of the magnetic state, whose order, uneven filling of the orbitals or slight distortion can give a site a gradient or an asymmetry that the structure's symmetry forbids. Where it makes a site's atoms differ, the largest is given. An NQR line leaves out the hyperfine field of that order, which would split it.", "The remaining notes are on the crystal's structure and ground state.", "r²SCAN puts the magnetic metals Cr, Fe and Co too low in energy beside many of their compounds, so one that has been made can seem unstable, most of all where that element is among its competing phases.", "r²SCAN can give a metal moments that are too large, or that the real one lacks, and can choose the wrong order."], "caution": "Some of these results are doubtful; see the notes after them.", "structure": {"cell": {"a": 8.659, "b": 3.275, "c": 7.21, "beta": 120.39}, "sites": [["Fe", "4i", 0.1509, 0, 0.1883], ["Ge", "4i", 0.1581, 0, 0.5495], ["Ge", "4i", 0.4034, 0, 0.1071]], "relaxed_in": "r²SCAN", "starting_structure": "a calculated one from the Alexandria database"}, "values": {"sites": {"Fe": {"Vzz_1e21_V_per_m2": 2.22, "asymmetry": 0.4}, "Ge1": {"Vzz_1e21_V_per_m2": -7.01, "asymmetry": 0.33, "Vzz_axis": "at 43° to its shortest bond (to Fe)", "isotope": "73Ge", "quadrupole_coupling_size_MHz": 33.2, "highest_NQR_line_MHz": 5.49}, "Ge2": {"Vzz_1e21_V_per_m2": -5.67, "asymmetry": 0.76, "Vzz_axis": "towards a neighbouring Fe", "isotope": "73Ge", "quadrupole_coupling_size_MHz": 26.9, "highest_NQR_line_MHz": 4.26}}}, "ground_state": {"method": "r²SCAN", "program": "dft", "energy_above_hull_meV_per_atom": 166, "magnetic_order": "antiferromagnetic"}, "notes_on_the_results": {"notes": ["By Löwdin's projections, Ge1's p orbital along the axis of Vzz holds 1.01 electrons, and the two across it 0.85 each on average; Ge2's p orbital along the axis of Vzz holds 0.97 electrons, and the two across it 0.88 each on average. These counts move charge from anions to cations, so they compare only between sites with like neighbours, and to about 0.03 electron. In our tests an imbalance of under 0.2 electron followed the gradient poorly.", "At Fe, a coarser mesh of k-points may change the gradient by up to a quarter, or by 0.04 × 10²¹ V/m² where it is small.", "The remaining notes are on the crystal's structure and ground state.", "Another structure of this formula, one from the Materials Project in space group I4/mcm, lies 37 meV per atom below the crystal."]}, "run_times": {"this_property": ["r²SCAN single point with electric field gradients, 2 runs (12 atoms, spin-polarised): 33 s (528 k-points) and 67 s (1,056 k-points) on 16 vCPUs (AMD EPYC).", "r²SCAN single point (12 atoms, 528 k-points, spin-polarised): 53 s on 16 vCPUs (AMD EPYC).", "Together these used 41 vCPU-minutes."]}}